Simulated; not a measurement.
{"formula": "Rb4BeSb2", "space_group": "R-3m", "property": "Mössbauer parameters", "of": {"nucleus": "121Sb"}, "method": {"name": "r²SCAN+rVV10", "program": "dft", "known_error": "In our tests its isomer shifts missed 16 measured ones by 0.5 mm/s on average, and its quadrupole couplings missed 83 measured ones of various elements, three of them Sb's, by 10% in the median."}, "notes": ["The parameters are for atoms at rest. Velocities are for the γ ray of 37.13 keV. The coupling is eQVzz, for the ground level's tabulated quadrupole moment Q of −543 mb (Stone, IAEA, INDC(NDS)-0833, 2021).", "The isomer shift is against InSb, from the density at the nucleus by a straight line that is fitted to the measured shifts of 16 sites. In our tests that line put InSb itself at +0.47 mm/s, and not at zero. How well it ranks similar crystals hasn't been tested.", "Spin–orbit coupling is left out, which can move the gradients at and beside Sb. In our tests it moved some heavy elements' by next to nothing, and Bi's in Bi₂Se₃ by over half.", "The remaining notes are on the crystal's structure and ground state.", "The gap in r²SCAN+rVV10 is typically 20 to 30% too narrow, by our tests."], "values": {"sites": {"Sb": {"isomer_shift_mm_per_s": 1.09, "quadrupole_coupling_mm_per_s": 1.31, "Vzz_1e21_V_per_m2": -2.98, "asymmetry": 0, "Vzz_axis": "along c (towards a neighbouring Be)"}}}, "structure": {"cell": {"a": 6.128, "c": 28.502}, "sites": [["Rb", "6c", 0, 0, 0.208], ["Rb", "6c", 0, 0, 0.3686], ["Be", "3a", 0, 0, 0], ["Sb", "6c", 0, 0, 0.0796]], "relaxed_in": "r²SCAN+rVV10", "starting_structure": "a calculated one from the Open Quantum Materials Database"}, "ground_state": {"method": "r²SCAN+rVV10", "program": "dft", "energy_above_hull_meV_per_atom": 0, "magnetic_order": "none"}, "notes_on_the_results": {"notes": ["By Löwdin's projections, Sb's valence shell holds 1.58 s and 4.38 p electrons, of which the p orbital along the axis of Vzz holds 1.35 electrons, and the two across it 1.51 each on average. These counts move charge from anions to cations, so they compare only between sites with like neighbours, and to about 0.03 electron. In our tests an imbalance of under 0.2 electron followed the gradient poorly. In a few test crystals an s electron was worth about −19 mm/s of shift, and a p electron +1."]}, "run_times": {"this_property": ["r²SCAN+rVV10 single point with electric field gradients (7 atoms, 196 k-points): 35 s on 4 vCPUs (Intel Xeon).", "r²SCAN+rVV10 single point (7 atoms, 196 k-points): 38 s on 4 vCPUs (Intel Xeon).", "Together these used 4.9 vCPU-minutes."]}}